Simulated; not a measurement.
{"formula": "MoF5", "space_group": "C2/m", "property": "relaxed structure and ground state", "method": {"name": "optB88-vdW", "program": "VASP 6.6.1", "in_general": "The crystal is relaxed with density functional theory in VASP, a plane-wave PAW code, using optB88-vdW, a nonlocal van der Waals functional, with spin. DFT starts from a learned potential's guess (PET-MAD or PET-OMat) where that lies near the starting structure, and from the starting structure too where the guess goes far. A few collinear magnetic orders are tried wherever a moment survives, and the relaxation keeps the starting symmetry unless such an order lowers it. All this is at 0 K, for perfectly ordered crystals, without zero-point energy, spin–orbit coupling or a Hubbard U. VASP gives the energies, forces and stresses, and our own optimiser moves the atoms and the cell, with the stress corrected for the finite cutoff."}, "values": {"volume_Å3_per_atom": 14.08, "density_g_per_cm3": 3.75, "formation_energy_eV_per_atom": -2.619, "band_gap_eV": 0.29, "least_direct_gap_eV": 0.29, "magnetic_order": "ferrimagnetic", "net_spin_moment_μB_per_formula_unit": 0.0, "largest_atomic_spin_moment_μB": 0.44}, "structure": {"cell": {"a": 9.493, "b": 14.25, "c": 5.043, "beta": 97.76}, "sites": [["Mo", "4g", 0, 0.205, 0], ["Mo", "4i", 0.259, 0, 0.7459], ["F", "4i", 0.1312, 0, 0.439], ["F", "4i", 0.34, 0, 0.0964], ["F", "8j", 0.1098, 0.1873, 0.3235], ["F", "8j", 0.1164, 0.2949, 0.8765], ["F", "8j", 0.1269, 0.1018, 0.8698], ["F", "8j", 0.1265, 0.4065, 0.3637]], "relaxed_in": "optB88-vdW", "starting_structure": "a calculated one from the Materials Project", "before_relaxation": {"space_group": "C2/m", "cell": {"a": 9.505, "b": 14.109, "c": 5.052, "beta": 96.62}, "sites": [["Mo", "4g", 0, 0.2069, 0], ["Mo", "4i", 0.2596, 0, 0.7422], ["F", "4i", 0.1328, 0, 0.4434], ["F", "4i", 0.3372, 0, 0.0886], ["F", "8j", 0.1055, 0.1878, 0.3192], ["F", "8j", 0.1186, 0.2966, 0.8807], ["F", "8j", 0.1272, 0.1024, 0.8696], ["F", "8j", 0.1272, 0.4053, 0.3667]]}}, "notes_on_the_results": {"notes": ["Relaxed MoF₅: space group C2/m, 24 atoms in the primitive cell, 14.08 Å³ per atom, 3.75 g/cm³", "Neighbours: Mo1 and Mo2 have 6 F at 1.83 to 2.07 Å [MoF₆ octahedron, uneven bonds, angles 84 to 96°]. F1, F2, F3, F4 and F6 have 1 Mo at 1.83 to 1.85 Å. F5 has 2 Mo at 2.06 and 2.07 Å (178° apart).", "The strongest bonds, judged by their lengths, form separate Mo₄F₂₀ groups, and the shortest contact between those is F–F at 2.64 Å.", "Formation energy: −2.619 eV per atom, from bcc Mo (space group Im-3m) and F₂ molecules.", "Magnetism: ferrimagnetic, with no net moment. Its opposed Mo moments are equal, as in an antiferromagnet, and it counts as ferrimagnetic only because no symmetry relates their sites. Spins are opposed in all of the Mo1–Mo2 pairs at 4.13 Å and in all at 4.87 Å. The pairs that F bridges at over 140° are Mo–F–Mo at 4.13 Å (178°), all opposed. The moments within atomic spheres, whose radii are about 0.4 of each atom's shortest bond and so grow with it, are Mo1 0.44, Mo2 −0.44, F4 0.06, F6 −0.06 μB.", "No state is clearly lower than this one, of those found from 15 collinear starts. On the structure relaxed from parallel spins, rougher runs with fewer k-points give the states these energies in meV per Mo, by the share of pairs that are opposed: all of Mo1–Mo2 at 4.13 Å, all at 4.88 Å and all of Mo1–Mo1 at 5.02 Å, −40; all of Mo1–Mo2 at 4.13 Å, half at 4.88 Å and all of Mo1–Mo1 at 5.02 Å, −39; this order (all of Mo1–Mo2 at 4.13 Å, all at 4.88 Å and none of Mo1–Mo1 at 5.02 Å), −39; parallel, 0. With each relaxed and with the full k-points, this state lies 42 meV per Mo below parallel spins. The list leaves out further states, from −38 up.", "Band gap (optB88-vdW): 0.29 eV, direct, at the zone-boundary point k = (0.5, 0.5, −0.5). Both edges belong to the spin of the negative moments. The valence bands are as high at Γ, to within 0.01 eV. The conduction bands are as low at a point near k = (0.63, 0.06, −0.53), to within 0.01 eV. Here k is in the reciprocal axes of the conventional cell."]}, "run_times": {"this_calculation": ["VASP, optB88-vdW single point, 20 runs (light settings): from 64 s (24 atoms, 45 k-points) to 10 min (48 atoms, 24 k-points, spin-polarised) on 32 vCPUs, summing to 1.7 h.", "The learned potential PET-OMat, finite-difference Hessian to precondition DFT's relaxation, 6 runs: from 11 s to 15 s (both of those: 24 atoms) on 4 vCPUs (AMD EPYC), summing to 76 s.", "VASP, optB88-vdW relaxation, 6 runs (spin-polarised): from 11 min (24 atoms, 36 k-points, 5 steps) to 53 min (48 atoms, 45 k-points, 3 steps) on 32 vCPUs (AMD EPYC), summing to 2.7 h.", "VASP, optB88-vdW single point with band energies (24 atoms, 90 k-points, bands at 154 k-points, spin-polarised): 14 min on 32 vCPUs (AMD EPYC).", "Together these used 150 vCPU-hours."]}}